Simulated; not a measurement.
{"formula": "TlBiSnS3", "space_group": "P2_1/m", "property": "orbital make-up of the electronic states", "method": {"name": "r²SCAN+rVV10, with Löwdin's projections of the states", "program": "our DFT code", "known_error": "In our tests on 61 crystals, our DFT code and VASP agreed within 0.05 eV on a centre and 1 point on a share nine times in ten, but another choice of orbitals often changes a share by 10 to 60% of itself, and typically moves a centre by 0.1 eV, or by 0.3 for an early metal's d and 0.7 for a metal's p."}, "notes": ["Our DFT code projects the states on free atoms' orbitals, made orthogonal by Löwdin's method, and our own script averages over energy, so counts and shares are approximate.", "A shell's centre is the mean energy of the middle 80% of its filled states, over all its element's atoms, and its marks are the means around their 10% and 90% points. Its count includes its share of the bonds, so a formally empty shell has one too.", "Energies are from the valence-band top, and states are counted down to −17 eV. A shell may have gaps between its marks, so its centre is a mean and needn't be a level. Weight in a distant band can pull a mark far out, and the centre too.", "The shares of the highest filled and the lowest empty state are means over any states that are degenerate with them. Those within 0.3 eV can differ, since a flatter band nearby can outweigh that state.", "The rest of the states lies in shells that aren't named, such as most elements' outer s, or in no orbital, as between the atoms.", "These states are calculated without spin–orbit coupling, which would split Bi 6p, Sn 5p and Tl 6p, and could mix or swap the make-up of the band edges.", "The remaining notes are on the crystal's structure and ground state.", "The ground state's two gaps alone don't show whether spin–orbit coupling has inverted the bands.", "Without spin–orbit coupling, the gap in r²SCAN+rVV10 of a compound of Pb, Bi or Po can be far wider than the real one, as it is in PbTe and Bi₂Te₃.", "With spin–orbit coupling a gap in r²SCAN+rVV10 is usually too narrow, unless the bands are inverted, so it needn't be nearer the real one than the gap without."], "structure": {"cell": {"a": 8.095, "b": 4.074, "c": 9.478, "beta": 94.88}, "sites": [["Tl", "2e", 0.0894, 0.25, 0.1841], ["Bi", "2e", 0.4043, 0.25, 0.833], ["Sn", "2e", 0.7434, 0.25, 0.512], ["S", "2e", 0.139, 0.25, 0.6386], ["S", "2e", 0.4768, 0.25, 0.3364], ["S", "2e", 0.7311, 0.25, 0.0029]], "relaxed_in": "r²SCAN+rVV10", "starting_structure": "a calculated one from the Alexandria database"}, "values": {"filled_shells": {"Tl 6s": {"electrons_per_atom": 1.9, "centre_eV": -4.64, "lower_mark_eV": -6.3, "upper_mark_eV": -1.3}, "Tl 6p": {"electrons_per_atom": 1.0, "centre_eV": null, "lower_mark_eV": null, "upper_mark_eV": -1.0}, "Bi 6s": {"electrons_per_atom": 2.0, "centre_eV": -10.22, "lower_mark_eV": -14.0, "upper_mark_eV": -2.9}, "Bi 6p": {"electrons_per_atom": 2.2, "centre_eV": null, "lower_mark_eV": null, "upper_mark_eV": -2.2}, "Sn 5s": {"electrons_per_atom": 1.8, "centre_eV": -5.39, "lower_mark_eV": -9.4, "upper_mark_eV": -0.5}, "Sn 5p": {"electrons_per_atom": 1.8, "centre_eV": null, "lower_mark_eV": null, "upper_mark_eV": -1.0}, "S 3p": {"electrons_per_atom": 4.6, "centre_eV": -2.68, "lower_mark_eV": -5.7, "upper_mark_eV": -0.8}}, "shares_within_0.3_eV_of_the_valence_band_top_percent": {"S 3p": 60, "Sn 5s": 17, "Sn 5p": 7, "Tl 6s": 6, "Bi 6p": 3, "Tl 6p": 2, "Bi 6s": 2, "the rest": 3}, "shares_within_0.3_eV_of_the_conduction_band_bottom_percent": {"Tl 6p": 34, "Bi 6p": 20, "Sn 5p": 14, "S 3p": 9, "Sn 5s": 3, "Tl 6s": 1, "the rest": 19}, "shares_of_the_highest_filled_state_percent": {"S 3p": 55, "Tl 6s": 15, "Sn 5s": 15, "Bi 6s": 5, "Sn 5p": 4, "Bi 6p": 3, "Tl 6p": 1, "the rest": 3}, "shares_of_the_lowest_empty_state_percent": {"Tl 6p": 39, "Bi 6p": 17, "Sn 5p": 14, "S 3p": 6, "Sn 5s": 2, "the rest": 21}}, "ground_state": {"method": "r²SCAN+rVV10", "program": "our DFT code", "energy_above_hull_meV_per_atom": 14, "magnetic_order": "none"}, "notes_on_the_results": {"notes": ["Part of Tl 6p lies far down, among the s bands, which pull its lower mark down to −13.1 eV, and can pull its centre too, which comes out at −4.80 eV, so neither is given as a value.", "Part of Bi 6p lies far down, among the s bands, which pull its lower mark down to −12.3 eV, and can pull its centre too, which comes out at −4.59 eV, so neither is given as a value.", "Part of Sn 5p lies far down, among the s bands, which pull its lower mark down to −13.0 eV, and can pull its centre too, which comes out at −4.29 eV, so neither is given as a value."]}, "run_times": {"this_property": ["Our DFT code, r²SCAN+rVV10 single point with density of states (12 atoms, 54 k-points, 588-point k-mesh for the density of states): 33 s on 16 vCPUs (Intel Xeon)."]}}